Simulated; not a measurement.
{"formula": "LiBa3RuO6", "space_group": "R-3c", "property": "magnetic ground state among collinear orders", "method": {"name": "r²SCAN", "program": "dft", "known_error": "On insulators without a U in our tests, it told rightly whether a magnet has a net moment or is an antiferromagnet in 124 of 135, missed measured ordered moments by 0.4 μB on average, and gave an order to 9 of 22 that really have none. Its competing phases and elements may have used any of our builds. Put on one zero, their energies agreed within 0.13 meV per atom in nine of ten, but about one magnetic run in fifty ended in another state."}, "notes": ["The moments are spins alone, and a site's is that within a sphere whose radius is about 0.4 of its atom's shortest bond. That holds only a third to three quarters of a 4d or 5d ion's spin."], "caution": "Some of these results are doubtful; see the notes after them.", "structure": {"cell": {"a": 10.166, "c": 11.438}, "sites": [["Li", "6a", 0, 0, 0.25], ["Ba", "18e", 0.3569, 0, 0.25], ["Ru", "6b", 0, 0, 0], ["O", "36f", 0.0171, 0.1636, 0.3965]], "relaxed_in": "r²SCAN", "starting_structure": "a calculated one from the Open Quantum Materials Database"}, "values": {"magnetic_order": "antiferromagnetic", "kind_of_order_is_decided_in_this_method": true, "net_moment_μB_per_formula_unit": 0.0, "site_moments_μB": {"Ru": [1.58, -1.58], "O": [0.11, -0.11]}, "list_of_orders": [{"order": "the ground state's order (spins opposed in all of the Ru–Ru pairs at 5.72 Å, all at 6.17 Å and none at 7.00 Å)", "energy_meV_per_magnetic_atom": -20}, {"order": "spins opposed in all of the Ru–Ru pairs at 5.72 Å, 1/3 at 6.17 Å and 2/3 at 7.00 Å", "energy_meV_per_magnetic_atom": -15.8}, {"order": "spins opposed in half of the Ru–Ru pairs at 5.72 Å, half at 6.17 Å and 1/3 at 7.00 Å", "energy_meV_per_magnetic_atom": -10.0}, {"order": "spins opposed in half of the Ru–Ru pairs at 5.72 Å, half at 6.17 Å and all at 7.00 Å", "energy_meV_per_magnetic_atom": -9.3}, {"order": "parallel spins", "energy_meV_per_magnetic_atom": 0}]}, "ground_state": {"method": "r²SCAN", "program": "dft", "energy_above_hull_meV_per_atom": 0}, "notes_on_the_results": {"notes": ["By their coarse meshes of k-points, the list's energies can be several meV off.", "Spins are opposed in all of the Ru–Ru pairs at 5.72 Å and in all at 6.17 Å. The spins form alternating (101) layers, 3.5 Å apart.", "This is the lowest state found from seven collinear starts. The list's distances and energies, per Ru, are from rougher runs with fewer k-points, on the structure relaxed from parallel spins. With the full k-points, and relaxed only where that promised a gain, this state lies 20 meV per Ru below parallel spins. Relaxing this order promised next to no gain, so its structure is the one to which the parallel start relaxed. The list leaves out further states, from −3.3 up.", "Without a U, the gap in r²SCAN of a compound with moments on an open d shell can be several times too narrow.", "The ground state leaves out spin–orbit coupling, which is strong on Ru, and can change or remove the moments, and with them the order and any gap."]}}